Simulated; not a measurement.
{"formula": "Ti10AuSb5", "space_group": "I422", "property": "relaxed structure and formation energy", "method": {"name": "r²SCAN", "program": "dft", "known_error": "On compounds other than oxides and halides in our tests, it missed measured formation enthalpies by 0.06 eV per atom and volumes by 1.6% on average. Its competing phases and elements may have used any of our builds. Put on one zero, their energies agreed within 0.13 meV per atom in nine of ten, but about one magnetic run in fifty ended in another state."}, "notes": ["A learned potential took the relaxation's first steps, and DFT finished it. No distortion of lower symmetry was looked for, except any that an order of spins or orbitals brings, so the crystal may be unstable against one.", "The values with spin–orbit coupling rest on a further run, with no atom moved. All the others leave it out.", "The hull is built from a list of measured and predicted phases of these elements, in the same method. Most of those were relaxed by a learned potential and then loosely by DFT, which in a few left the potential's cell as it was.", "In our tests the cohesive energies of 22 transition metals missed by 0.4 eV per atom on average, and a compound carries its elements' errors in proportion.", "The states at the Fermi level are averaged over about 0.1 eV.", "A label such as Ti1 counts that element's sites, in the structure's order.", "The formation energy is relative to ω-Ti (lower in r²SCAN than its usual form), fcc Au and rhombohedral Sb.", "Our list of phases has no other structure of this formula, so none was compared."], "structure": {"cell": {"a": 10.498, "c": 5.317}, "sites": [["Ti", "4c", 0, 0.5, 0], ["Ti", "16k", 0.0768, 0.2262, 0.7479], ["Au", "2a", 0, 0, 0], ["Sb", "2b", 0, 0, 0.5], ["Sb", "8j", 0.3365, 0.8365, 0.25]], "relaxed_in": "r²SCAN", "before_relaxation": {"source": "a guess, made by putting other elements into another crystal's structure, and relaxing or resizing it with learned potentials", "space_group": "I422", "cell": {"a": 10.533, "c": 5.282}, "sites": [["Ti", "4c", 0, 0.5, 0], ["Ti", "16k", 0.0762, 0.2253, 0.751], ["Au", "2a", 0, 0, 0], ["Sb", "2b", 0, 0, 0.5], ["Sb", "8j", 0.3362, 0.8362, 0.25]]}}, "values": {"formation_energy_eV_per_atom": -0.568, "energy_above_hull_meV_per_atom": 0, "cohesive_energy_eV_per_atom": 4.5, "band_gap_eV": 0.0, "states_at_fermi_level_per_eV_per_atom": 0.64, "unenhanced_sommerfeld_coefficient_mJ_per_K2_per_mol_of_atoms": 1.52, "density_g_per_cm3": 7.28, "volume_Å3_per_atom": 18.31, "magnetic_order": "none", "formation_energy_with_spin_orbit_eV_per_atom": -0.573, "band_gap_with_spin_orbit_eV": 0.0, "states_at_fermi_level_with_spin_orbit_per_eV_per_atom": 0.65, "dimensions_of_bonding": 3, "is_polar": false, "nearest_neighbours_Å": {"Au–Sb": 2.66, "Ti–Ti": 2.66, "Ti–Sb": 2.77}, "neighbours": {"Ti1": "10 Ti (2 at 2.66, 4 at 3.26 and 4 at 3.27 Å) and 4 Sb at 2.77 Å", "Ti2": "5 Sb at 2.78 to 3.05 Å, 1 Au at 2.84 Å and 9 Ti at 2.92 to 3.55 Å", "Au": "2 Sb at 2.66 Å and 8 Ti at 2.84 Å", "Sb1": "2 Au at 2.66 Å and 8 Ti at 2.83 Å", "Sb2": "10 Ti at 2.77 to 3.05 Å"}, "shortest_distances_of_other_pairs_Å": {"Sb–Sb": 3.7}, "lowest_mixture_of_other_formulas": [{"formula": "Ti2Sb", "space_group": "Cmce", "share_of_atoms": 0.656, "formation_energy_eV_per_atom": -0.551, "structure_is_from": "our own calculations"}, {"formula": "Ti5AuSb3", "space_group": "P6_3/mcm", "share_of_atoms": 0.281, "formation_energy_eV_per_atom": -0.566, "structure_is_by_analogy": true}, {"formula": "TiAu", "space_group": "Pmma", "share_of_atoms": 0.062, "formation_energy_eV_per_atom": -0.478, "structure_is_from": "the Materials Project"}], "energy_above_that_mixture_meV_per_atom": -17}, "notes_on_the_results": {"notes": ["The relaxed crystal is itself among the listed phases, one built by analogy with a form of Ti₁₀CrSb₅.", "No lower state came from starting with parallel or opposed spins. The first, coarse run had moments, which died in the relaxation."]}, "run_times": {"relaxation_and_ground_state": ["The learned potential PET-MAD, first guess at the structure, which DFT may not use (16 atoms): 24 s on 4 vCPUs (Intel Xeon).", "r²SCAN single point, 4 runs (16 atoms): from 17 s (160 k-points, light settings) to 47 s (45 k-points, spin-polarised) on 4 vCPUs (AMD EPYC), summing to 2.0 min.", "r²SCAN single point, 8 runs (spin-polarised, light settings): from 9 s (16 atoms, 160 k-points) to 2.0 min (32 atoms, 96 k-points) on 16 vCPUs (AMD EPYC), summing to 5.5 min.", "r²SCAN relaxation, 2 runs (16 atoms, 160 k-points, spin-polarised, 4 steps): 34 s each on 16 vCPUs (AMD EPYC).", "r²SCAN single point with band energies (16 atoms, 160 k-points, bands at 129 k-points): 29 s on 16 vCPUs (AMD EPYC).", "r²SCAN single point with density of states (16 atoms, 81 k-points, 648-point k-mesh for the density of states): 17 s on 16 vCPUs (AMD EPYC).", "r²SCAN+SOC single point with density of states (16 atoms, 81 k-points, 648-point k-mesh for the density of states): 75 s on 16 vCPUs (AMD EPYC).", "Together these used 2.5 vCPU-hours."]}}